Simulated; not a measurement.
{"formula": "Nb2Pd5Pt5", "space_group": "C2/m", "property": "Bader charges", "method": {"name": "r²SCAN, with Bader's analysis of the density", "program": "our DFT code", "known_error": "In our tests on over 100 crystals, our DFT code's and VASP's mean charges of an element differed by 0.01 e in the median, and by about 0.3 e at most, in perchlorates, where our DFT code's match a calculation with all the electrons."}, "notes": ["Sites are numbered by element in the order of the structure's list, and are given only where an element's atoms differ by 0.05 e or more.", "A Bader charge is not an oxidation state: in a salt it's usually smaller, and in an alloy it also counts how the atoms share the space.", "Our own script averages the atoms' charges, and gives any maximum of the density on a bond between two like atoms of a non-metal or metalloid to those atoms.", "Electrons between the atoms, as in an electride, count as an atom's unless the density has a maximum there.", "The values leave out spin–orbit coupling."], "values": {"mean_charges_e": {"Nb": 1.68, "Pd": -0.14, "Pt": -0.53}, "charges_of_unlike_sites_e": {"Pd1": -0.09, "Pd2": -0.15, "Pd3": -0.16, "Pt1": -0.61, "Pt2": -0.53, "Pt3": -0.48}, "mean_basin_volumes_Å3": {"Nb": 11.8, "Pd": 14.9, "Pt": 17.2}}, "structure": {"cell": {"a": 11.769, "b": 3.926, "c": 8.855, "beta": 115.78}, "sites": [["Nb", "4i", 0.0854, 0, 0.7544], ["Pd", "2a", 0, 0, 0], ["Pd", "4i", 0.1651, 0, 0.5017], ["Pd", "4i", 0.2544, 0, 0.2538], ["Pt", "2d", 0, 0.5, 0.5], ["Pt", "4i", 0.3327, 0, 0.9983], ["Pt", "4i", 0.4242, 0, 0.7493]], "relaxed_in": "r²SCAN", "starting_structure": "a calculated one from the Alexandria database"}, "ground_state": {"method": "r²SCAN", "program": "our DFT code", "energy_above_hull_meV_per_atom": 0, "magnetic_order": "none"}, "run_times": {"this_property": ["Our DFT code, r²SCAN single point with Bader charges (12 atoms, 525 k-points): 22 s on 16 vCPUs (AMD EPYC)."]}}